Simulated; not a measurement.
{"material": "amorphous Be₀.₉La₀.₁O₁.₀₅ on GaN", "family": "amorphous insulators on GaN and silicon carbide", "design": {"channel": "GaN", "host": "Be", "guest": "La", "share": 0.1, "nitrogen": 0}, "what": "one cell of amorphous Be₀.₉La₀.₁O₁.₀₅", "formula": "Be59La6O68", "method": "Quenched from the melt with the learned potential PET-MAD, which also gave the vibrations, and relaxed with its cell in r²SCAN (our DFT code). The gap with vibrations is from one snapshot, so its difference from the gap at rest is noisy. A gap is at Γ. It passes over one filled level for every 20 anions, and up to as many empty ones that are spread over fewer than ten atoms. The optical permittivity is from r²SCAN in VASP.", "check_against_measurements": {"summary": "Barriers for holes were compared with 18 photoemission values from three groups, mostly of simple oxides on GaN. A change of insulator within one group's values was 0.63 eV off, against 1.03 eV for predicting no change, but among the metal oxides alone it was hardly better than predicting no change. Barriers for electrons failed the same check (1.6 eV off, no better than no change), and oxynitrides, the interface's own dipole and the other properties are unchecked.", "properties": {"barrier for holes": {"bar": "missed, with an error in a change of 0.63 eV, where 0.5 was allowed and predicting no change gives 1.03", "least_change_taken_as_resolved": "0.65 eV"}}, "failed": {"barrier for electrons": "an error in a change of 1.63 eV, against a bar of 0.50 and 1.60 for predicting no change"}}, "known_limit": "Against 12 measured cases on GaN and SiC, ten of this method's conduction edges were within about 0.8 eV, as often high as low. MgO's was about 3 eV too low, and that of an oxide of Al and Ti 1.5 eV too high. So a change in the barrier for electrons between insulators was no better than predicting none.", "caveats": ["By our own rule, a cell is partly crystallised if its cations' strongest Bragg peak is over half a perfect crystal's. Glassy ones have 0.15 to 0.4 of it, and some lie between.", "The hybrid's gaps of these glasses can miss those of real films by about 2 eV either way. Silica's is 9.9 eV against a measured 8.9 (Afanas'ev and Stesmans, 2000), and MgO's barriers on GaN are 2.3 eV for holes and 0.1 for electrons, against a measured 1.2 and 2.8 (Supardan and colleagues, 2019)."], "quench_ps": 15.6, "partly_crystallised": false, "density_g_cm3": 3.272, "optical_permittivity_zz": 2.992, "gap_ev": {"r2scan": 4.966, "hse06": 6.539, "dielectric_dependent_pbe0": 8.128, "dielectric_dependent_pbe0_with_vibrations": 7.542}, "cations": {"Be": {"anions_around": 3.576, "median_bond_angstrom": 1.601}, "La": {"anions_around": 8.0, "median_bond_angstrom": 2.59}}, "largest_force_left_ev_angstrom": 0.047, "structure_from_learned_potential": {"lattice_angstrom": [[10.76, 0.0, 0.0], [0.0, 10.76, 0.0], [0.0, 0.0, 10.76]], "sites_fractional": [["Be", 0.8987, 0.1104, 0.1651], ["Be", 0.7172, 0.9288, 0.0915], ["Be", 0.0774, 0.978, 0.0064], ["Be", 0.8467, 0.6898, 0.4159], ["O", 0.366, 0.8494, 0.2585], ["Be", 0.1929, 0.7293, 0.7754], ["O", 0.0711, 0.0159, 0.5061], ["Be", 0.4753, 0.0089, 0.0512], ["O", 0.2996, 0.6479, 0.6784], ["Be", 0.2249, 0.5265, 0.5956], ["O", 0.5338, 0.0982, 0.9539], ["Be", 0.2142, 0.3515, 0.4114], ["O", 0.4951, 0.7265, 0.4312], ["O", 0.8512, 0.3174, 0.9246], ["Be", 0.3771, 0.7916, 0.3932], ["La", 0.6981, 0.4859, 0.5459], ["Be", 0.3166, 0.8095, 0.6294], ["O", 0.2598, 0.8129, 0.4839], ["O", 0.4514, 0.8747, 0.6146], ["O", 0.1952, 0.9842, 0.3047], ["Be", 0.9434, 0.0606, 0.4395], ["Be", 0.8597, 0.4386, 0.847], ["O", 0.0344, 0.6478, 0.1062], ["Be", 0.1659, 0.7132, 0.4396], ["O", 0.4088, 0.8579, 0.0135], ["O", 0.752, 0.3975, 0.3355], ["Be", 0.5418, 0.6487, 0.3163], ["Be", 0.4792, 0.8261, 0.1514], ["O", 0.7251, 0.8937, 0.9475], ["Be", 0.8919, 0.6385, 0.0638], ["O", 0.5892, 0.4613, 0.9439], ["O", 0.9159, 0.2091, 0.4264], ["Be", 0.6232, 0.4797, 0.8067], ["O", 0.8073, 0.0953, 0.8255], ["Be", 0.8664, 0.8901, 0.2811], ["O", 0.6806, 0.8191, 0.5814], ["O", 0.3173, 0.3051, 0.3054], ["O", 0.8535, 0.8329, 0.4072], ["Be", 0.7499, 0.9134, 0.4793], ["Be", 0.2043, 0.9614, 0.4564], ["O", 0.7934, 0.8276, 0.1762], ["Be", 0.0202, 0.3087, 0.4476], ["Be", 0.7997, 0.5232, 0.2727], ["O", 0.2224, 0.8713, 0.7329], ["Be", 0.4367, 0.2247, 0.28], ["Be", 0.7774, 0.1752, 0.5078], ["Be", 0.2107, 0.8454, 0.2369], ["O", 0.4747, 0.6735, 0.8527], ["O", 0.4538, 0.0864, 0.3215], ["O", 0.7556, 0.2857, 0.6013], ["Be", 0.2909, 0.3272, 0.9404], ["Be", 0.2608, 0.5522, 0.009], ["Be", 0.2501, 0.0181, 0.784], ["O", 0.3011, 0.4494, 0.4915], ["Be", 0.0045, 0.6431, 0.6115], ["Be", 0.8271, 0.0145, 0.9481], ["Be", 0.5795, 0.0941, 0.4496], ["O", 0.9598, 0.9371, 0.9348], ["Be", 0.1761, 0.1177, 0.5607], ["O", 0.5312, 0.1112, 0.5831], ["O", 0.8813, 0.6907, 0.9335], ["Be", 0.8192, 0.2654, 0.3253], ["O", 0.5669, 0.7202, 0.1887], ["O", 0.1697, 0.1336, 0.7101], ["Be", 0.5615, 0.995, 0.2852], ["O", 0.2057, 0.0244, 0.9329], ["O", 0.4446, 0.5409, 0.2953], ["Be", 0.2685, 0.3516, 0.1788], ["O", 0.5266, 0.3695, 0.4515], ["O", 0.8669, 0.66, 0.5674], ["Be", 0.128, 0.7357, 0.037], ["Be", 0.1282, 0.4594, 0.8156], ["O", 0.8724, 0.251, 0.1889], ["Be", 0.8914, 0.3231, 0.6148], ["Be", 0.4126, 0.4423, 0.3946], ["O", 0.9405, 0.0161, 0.2832], ["O", 0.6843, 0.1836, 0.3887], ["O", 0.1465, 0.2556, 0.5147], ["Be", 0.6206, 0.3167, 0.3452], ["O", 0.2233, 0.4498, 0.9187], ["O", 0.3361, 0.0476, 0.1157], ["O", 0.0857, 0.3968, 0.3443], ["O", 0.9399, 0.595, 0.3371], ["Be", 0.4322, 0.1431, 0.8655], ["La", 0.4057, 0.2948, 0.6328], ["O", 0.9685, 0.2547, 0.7145], ["O", 0.5181, 0.4916, 0.7], ["O", 0.8233, 0.0325, 0.5349], ["O", 0.2202, 0.6933, 0.9326], ["O", 0.1094, 0.6044, 0.5156], ["Be", 0.0778, 0.0313, 0.2394], ["Be", 0.0192, 0.5044, 0.4288], ["O", 0.0524, 0.6875, 0.7391], ["O", 0.716, 0.6353, 0.3391], ["Be", 0.5527, 0.8303, 0.5134], ["Be", 0.217, 0.1245, 0.0573], ["Be", 0.1128, 0.2745, 0.67], ["La", 0.6654, 0.2719, 0.045], ["O", 0.2381, 0.2677, 0.064], ["O", 0.1626, 0.8632, 0.0937], ["Be", 0.0389, 0.6549, 0.2493], ["Be", 0.7005, 0.7317, 0.2269], ["La", 0.9834, 0.9908, 0.7097], ["O", 0.9944, 0.4918, 0.8645], ["O", 0.7927, 0.0616, 0.0821], ["O", 0.3891, 0.2762, 0.8564], ["La", 0.6196, 0.9534, 0.7654], ["O", 0.0712, 0.0929, 0.1097], ["Be", 0.9717, 0.6325, 0.8433], ["O", 0.5731, 0.9543, 0.1497], ["Be", 0.4129, 0.0207, 0.6101], ["Be", 0.4299, 0.6046, 0.7348], ["O", 0.9487, 0.421, 0.5292], ["Be", 0.3395, 0.0086, 0.2598], ["Be", 0.3705, 0.5514, 0.1797], ["La", 0.006, 0.3908, 0.0967], ["O", 0.3942, 0.0532, 0.7619], ["Be", 0.3779, 0.7273, 0.9515], ["O", 0.1738, 0.4136, 0.6902], ["O", 0.242, 0.4903, 0.1513], ["Be", 0.8466, 0.8237, 0.8952], ["O", 0.8343, 0.8377, 0.7486], ["Be", 0.8689, 0.2226, 0.8173], ["O", 0.1414, 0.7343, 0.3026], ["Be", 0.2824, 0.9332, 0.0284], ["Be", 0.7954, 0.7619, 0.6388], ["O", 0.3993, 0.6038, 0.0481], ["O", 0.7584, 0.4888, 0.7628], ["O", 0.5469, 0.2889, 0.2169], ["O", 0.2986, 0.0516, 0.5239], ["O", 0.8311, 0.5242, 0.1271], ["O", 0.6181, 0.9502, 0.4087], ["Be", 0.5082, 0.5741, 0.9574]]}, "structure_after_r2scan": {"lattice_angstrom": [[10.537, 0.005, 0.052], [0.005, 10.822, 0.128], [0.052, 0.128, 10.92]], "sites_fractional": [["Be", 0.8974, 0.1118, 0.162], ["Be", 0.7195, 0.9277, 0.0921], ["Be", 0.077, 0.9782, 0.0055], ["Be", 0.8464, 0.6922, 0.4187], ["O", 0.3665, 0.8512, 0.2585], ["Be", 0.1922, 0.7269, 0.7764], ["O", 0.069, 0.0191, 0.5049], ["Be", 0.4775, 0.0072, 0.0499], ["O", 0.2996, 0.6491, 0.6777], ["Be", 0.2242, 0.5254, 0.5947], ["O", 0.5343, 0.0941, 0.9501], ["Be", 0.2128, 0.3515, 0.4073], ["O", 0.4927, 0.7272, 0.4329], ["O", 0.8513, 0.3105, 0.929], ["Be", 0.3744, 0.794, 0.3928], ["La", 0.7006, 0.4861, 0.5445], ["Be", 0.312, 0.8098, 0.6279], ["O", 0.255, 0.816, 0.4839], ["O", 0.4483, 0.874, 0.6131], ["O", 0.1933, 0.9852, 0.3036], ["Be", 0.9411, 0.0636, 0.4385], ["Be", 0.867, 0.4298, 0.8492], ["O", 0.0364, 0.6489, 0.1113], ["Be", 0.1626, 0.715, 0.4406], ["O", 0.4118, 0.8584, 0.0137], ["O", 0.7531, 0.3989, 0.3368], ["Be", 0.5425, 0.653, 0.3182], ["Be", 0.4801, 0.827, 0.1525], ["O", 0.7253, 0.8916, 0.9507], ["Be", 0.8934, 0.641, 0.0678], ["O", 0.5901, 0.4598, 0.939], ["O", 0.9145, 0.2108, 0.426], ["Be", 0.6274, 0.4777, 0.8035], ["O", 0.8066, 0.0924, 0.8251], ["Be", 0.8674, 0.8925, 0.2827], ["O", 0.6798, 0.819, 0.5827], ["O", 0.3043, 0.2946, 0.2993], ["O", 0.8541, 0.8342, 0.4077], ["Be", 0.7492, 0.9139, 0.4799], ["Be", 0.2027, 0.965, 0.4545], ["O", 0.7991, 0.8286, 0.1781], ["Be", 0.0164, 0.3106, 0.4513], ["Be", 0.7988, 0.5256, 0.2766], ["O", 0.2167, 0.8703, 0.7325], ["Be", 0.4318, 0.2244, 0.2796], ["Be", 0.7737, 0.1761, 0.5082], ["Be", 0.2091, 0.8464, 0.2371], ["O", 0.4764, 0.675, 0.8509], ["O", 0.4525, 0.0862, 0.318], ["O", 0.75, 0.2812, 0.6026], ["Be", 0.301, 0.3304, 0.9341], ["Be", 0.2668, 0.5536, 0.0057], ["Be", 0.2496, 0.0158, 0.7834], ["O", 0.299, 0.4496, 0.489], ["Be", 0.0037, 0.6381, 0.6148], ["Be", 0.8273, 0.0115, 0.9469], ["Be", 0.5785, 0.0922, 0.446], ["O", 0.9616, 0.9343, 0.9327], ["Be", 0.1744, 0.119, 0.5596], ["O", 0.5317, 0.1093, 0.5784], ["O", 0.8837, 0.6885, 0.9368], ["Be", 0.8163, 0.2643, 0.3251], ["O", 0.569, 0.7227, 0.1906], ["O", 0.1692, 0.1317, 0.7078], ["Be", 0.5611, 0.9933, 0.2847], ["O", 0.2077, 0.0248, 0.9318], ["O", 0.4418, 0.5468, 0.2964], ["Be", 0.2707, 0.347, 0.1715], ["O", 0.5259, 0.3731, 0.4504], ["O", 0.8661, 0.6611, 0.5687], ["Be", 0.1281, 0.7379, 0.0385], ["Be", 0.1375, 0.4616, 0.8167], ["O", 0.867, 0.2496, 0.1892], ["Be", 0.8855, 0.324, 0.6223], ["Be", 0.4164, 0.4564, 0.4026], ["O", 0.937, 0.0206, 0.284], ["O", 0.682, 0.1864, 0.3878], ["O", 0.1451, 0.2583, 0.518], ["Be", 0.6184, 0.3211, 0.3442], ["O", 0.2454, 0.4581, 0.9083], ["O", 0.3365, 0.0474, 0.1133], ["O", 0.0814, 0.4007, 0.3477], ["O", 0.9385, 0.597, 0.3411], ["Be", 0.4321, 0.1378, 0.8612], ["La", 0.4057, 0.2911, 0.6297], ["O", 0.9664, 0.2581, 0.7199], ["O", 0.5214, 0.495, 0.6987], ["O", 0.8194, 0.0328, 0.5346], ["O", 0.2206, 0.6957, 0.9343], ["O", 0.1083, 0.6038, 0.5169], ["Be", 0.0762, 0.0342, 0.2376], ["Be", 0.0169, 0.5056, 0.4322], ["O", 0.0527, 0.6759, 0.7408], ["O", 0.7135, 0.6366, 0.3428], ["Be", 0.5504, 0.8281, 0.5155], ["Be", 0.2182, 0.1264, 0.0528], ["Be", 0.1119, 0.2759, 0.6711], ["La", 0.6588, 0.2661, 0.0432], ["O", 0.242, 0.269, 0.055], ["O", 0.1624, 0.8634, 0.0952], ["Be", 0.0393, 0.6553, 0.2518], ["Be", 0.7043, 0.7319, 0.228], ["La", 0.9824, 0.9908, 0.7083], ["O", 0.0014, 0.4865, 0.8762], ["O", 0.7947, 0.0606, 0.0782], ["O", 0.3939, 0.2713, 0.8487], ["La", 0.619, 0.9499, 0.7662], ["O", 0.0697, 0.0924, 0.107], ["Be", 0.9717, 0.6256, 0.8482], ["O", 0.5746, 0.9557, 0.1507], ["Be", 0.413, 0.0192, 0.6069], ["Be", 0.4309, 0.6063, 0.7353], ["O", 0.9434, 0.4208, 0.5327], ["Be", 0.3383, 0.0099, 0.256], ["Be", 0.3725, 0.5508, 0.1782], ["La", 0.0037, 0.3938, 0.1026], ["O", 0.3961, 0.0486, 0.76], ["Be", 0.3812, 0.7294, 0.952], ["O", 0.1745, 0.4125, 0.6916], ["O", 0.2444, 0.4858, 0.1447], ["Be", 0.8474, 0.821, 0.8966], ["O", 0.8324, 0.8332, 0.7511], ["Be", 0.8685, 0.2191, 0.8226], ["O", 0.1419, 0.7345, 0.3045], ["Be", 0.2831, 0.9339, 0.0286], ["Be", 0.7946, 0.7603, 0.6418], ["O", 0.4052, 0.607, 0.049], ["O", 0.7678, 0.4812, 0.7615], ["O", 0.5432, 0.2937, 0.2181], ["O", 0.2983, 0.053, 0.5215], ["O", 0.8295, 0.5297, 0.1338], ["O", 0.6179, 0.9502, 0.407], ["Be", 0.5121, 0.5747, 0.9547]]}, "run_times": ["r²SCAN and HSE06 on the channel's crystal in our DFT code (4 atoms): 11 s on 16 vCPUs (Intel Xeon).", "melt, quench and vibrations of the glass with PET-MAD, 6 runs (133 atoms): 3,466 to 3,728 s each on 4 vCPUs (AMD EPYC).", "r²SCAN relaxation of the glass in our DFT code, 6 runs (133 atoms): 137 to 280 s each on 16 vCPUs (Intel Xeon).", "levels of the glass in our DFT code, once with HSE06 and twice with dielectric-dependent PBE0, 6 runs (133 atoms): 236 to 399 s each on 16 vCPUs (Intel Xeon).", "melt and quench of the insulator on the channel with PET-MAD, 10 runs (333 atoms): 1,133 to 2,288 s each on 16 vCPUs (AMD EPYC, Intel Xeon).", "r²SCAN relaxation of the stack in our DFT code, 10 runs (423 atoms): 355 to 761 s each on 16 vCPUs (Intel Xeon)."]}